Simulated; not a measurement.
{"formula": "YHfSn", "space_group": "P4/nmm", "property": "electric field gradients and quadrupole couplings", "method": {"name": "r²SCAN", "program": "dft", "known_error": "In our tests on 74 crystals, none a known magnet or with a U, 83 quadrupole couplings lay typically 10% from the measured ones, but small ones can be far off, and in four salts with nearly degenerate d orbitals Fe's Mössbauer splittings were mostly 1.6 to 3 times too large."}, "notes": ["The gradients are for atoms at rest. Vzz is the tensor's principal value of largest size. A coupling is the size of eQVzz/h, for the isotope's tabulated quadrupole moment Q (Stone, IAEA, INDC(NDS)-0833, 2021).", "Spin–orbit coupling is left out, which can move the gradients at and beside Hf and Sn. In our tests it moved some heavy elements' by next to nothing, and Bi's in Bi₂Se₃ by over half.", "The gradients are those of the magnetic state, whose order, uneven filling of the orbitals or slight distortion can give a site a gradient or an asymmetry that the structure's symmetry forbids. Where it makes a site's atoms differ, the largest is given. An NQR line leaves out the hyperfine field of that order, which would split it."], "caution": "Some of these results are doubtful; see the notes after them.", "structure": {"origin_choice": 2, "cell": {"a": 4.356, "c": 8.166}, "sites": [["Y", "2c", 0.25, 0.25, 0.3383], ["Hf", "2a", 0.75, 0.25, 0], ["Sn", "2c", 0.25, 0.25, 0.7353]], "relaxed_in": "r²SCAN", "starting_structure": "a calculated one from the Open Quantum Materials Database"}, "values": {"sites": {"Y": {"Vzz_1e21_V_per_m2": -4.41, "asymmetry": 0.0}, "Hf": {"Vzz_1e21_V_per_m2": 2.38, "asymmetry": 0.0, "Vzz_axis": "along c", "isotope": "177Hf", "quadrupole_coupling_size_MHz": 194, "highest_NQR_line_MHz": 41.6}, "Sn": {"Vzz_1e21_V_per_m2": 0.58, "asymmetry": 0.0}}}, "ground_state": {"method": "r²SCAN", "program": "dft", "energy_above_hull_meV_per_atom": 17, "magnetic_order": "ferromagnetic", "kind_of_order_is_decided_in_this_method": false}, "notes_on_the_results": {"notes": ["At Y and Sn, a coarser mesh of k-points may change the gradient by up to a quarter, or by 0.04 × 10²¹ V/m² where it is small.", "The remaining notes are on the crystal's structure and ground state.", "The magnetic order is undecided, since the lowest states are too close to rank with confidence. DFT often gives a metal weak moments that the real one lacks, so this one's may not be real."]}, "run_times": {"this_property": ["r²SCAN single point with electric field gradients, 2 runs (6 atoms, spin-polarised): 35 s (1,210 k-points) and 91 s (2,366 k-points) on 16 vCPUs (AMD EPYC)."]}}